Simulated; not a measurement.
{"formula": "BaCa2Te3", "space_group": "P-3m1", "property": "surface energy and band edges", "of": {"face": "(1 0 -1 0)", "termination": "half a plane of BaTe, with CaTe at 1.34 Å beneath it as cut"}, "method": {"name": "r²SCAN+rVV10 on a slab, with HSE06 for the band edges that are marked so", "program": "dft", "known_error": "In our tests on ten faces, ionisation energies were on average 0.4 eV off in HSE06 and 0.8 in r²SCAN, and up to 1.1 and 1.7 too low (MgO), and seven faces' affinities 0.3 and 0.4 eV off on average, and up to 0.9 and 1.2; the surface energy is untested."}, "notes": ["The band edges are the crystal's own, and leave out the face's states in the gap.", "The cut leaves half of one plane on each side, and a face that ends in a whole plane can have very different values.", "The cut breaks 9.4 Ca–Te (3.21 to 3.22 Å) and 5.7 Ba–Te (3.44 Å) bonds per nm², for the two new faces together.", "The slab is bare and stoichiometric. A learned potential (PET-OMat) chose its cut and starting positions, from which r²SCAN+rVV10 relaxed it, with its middle held. A reconstruction may have been missed.", "The remaining notes are on the crystal's structure and ground state.", "The gap in r²SCAN+rVV10 is typically 20 to 30% too narrow, by our tests.", "With spin–orbit coupling a gap in r²SCAN+rVV10 is usually too narrow, so it needn't be nearer the real one than the gap without."], "structure": {"cell": {"a": 4.638, "c": 11.419}, "sites": [["Ba", "1a", 0, 0, 0], ["Ca", "2d", "1/3", "2/3", 0.3439], ["Te", "1b", 0, 0, 0.5], ["Te", "2d", "1/3", "2/3", 0.8104]], "relaxed_in": "r²SCAN+rVV10", "starting_structure": "a calculated one from the Alexandria database", "slab": {"atoms": 72, "thickness_A": 24.1, "surface_cell": {"a": 9.28, "b": 11.42, "gamma": 90.0}}}, "values": {"surface_energy_J_per_m2": 0.79, "ionisation_energy_eV": 4.42, "electron_affinity_eV": 2.69, "ionisation_energy_hse06_eV": 4.62, "electron_affinity_hse06_eV": 2.5, "gap_at_face_eV": 1.61, "filled_surface_states_above_valence_top_eV": 0.12, "tensile_surface_stress_averaged_over_directions_N_per_m": 0.1, "outer_atoms_move_out_from_slab_middle_A": {"Te": -0.09, "Ba": 0.0}}, "ground_state": {"method": "r²SCAN+rVV10", "program": "dft", "energy_above_hull_meV_per_atom": 25, "magnetic_order": "none"}, "notes_on_the_results": {"notes": ["The values leave out spin–orbit coupling, which takes the crystal's gap from 1.73 to 1.48 eV, and can move both band edges.", "Another cut of this face gives 0.82 J/m²."]}, "run_times": {"this_property": ["The learned potential PET-OMat, first guess at the structure, which DFT may not use (6 atoms): 9 s on 4 vCPUs (Intel Xeon).", "The learned potential PET-OMat, screening and relaxations of candidate slabs, 3 runs (at most 128 atoms): from 44 s (1 face) to 2.2 min (13 faces) on 16 vCPUs, summing to 4.0 min.", "r²SCAN+rVV10 relaxation in a fixed cell, 10 runs (cell with vacuum): from 22 s (24 atoms, 8 k-points, 4 steps) to 85 s (72 atoms, 4 k-points, 5 steps) on 16 vCPUs, summing to 8.8 min.", "r²SCAN+rVV10 single point, 13 runs (cell with vacuum): from 16 s (48 atoms, 2 k-points) to 66 s (72 atoms, 6 k-points) on 16 vCPUs, summing to 7.5 min.", "r²SCAN+rVV10 single point, 6 runs: from 5 s (6 atoms, 60 k-points) to 21 s (24 atoms, 6 k-points, cell with vacuum) on 4 vCPUs (AMD EPYC), summing to 65 s.", "r²SCAN+rVV10 single point with band energies, 5 runs (cell with vacuum): from 52 s (36 atoms, 10 k-points, bands at 18 k-points) to 2.9 min (72 atoms, 6 k-points, bands at 14 k-points) on 16 vCPUs, summing to 10 min.", "r²SCAN+rVV10 single point with band energies (6 atoms, 50 k-points, bands at 1 k-point): 4 s on 4 vCPUs (AMD EPYC).", "HSE06 single point with band energies (6 atoms, 50 k-points, bands at 1 k-point): 10 s on 16 vCPUs (AMD EPYC).", "HSE06 single point, 5 runs (cell with vacuum): from 44 s (24 atoms, 6 k-points) to 2.9 min (48 atoms, 4 k-points) on 16 vCPUs, summing to 7.2 min.", "Together these used 10 vCPU-hours.", "These runs were for 5 cuts of its faces together."]}}